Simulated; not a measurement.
{"reaction": "[Ce(C₂H₅NO₂)(OH)(H₂O)₅]³⁺ + H₂O + e⁻ ⇌ [Ce(C₂H₄NO₂)(H₂O)₇]²⁺", "what": "Reduction of Ce(IV) with 1 × glycinate, at a net charge of +3, to Ce(III), with no proton", "ligand": {"name": "glycinate", "as_a_neutral_molecule": "C₂H₅NO₂", "SMILES_without_its_movable_protons,_and_with_its_donors_numbered": "[NH2:1]CC([O-:2])=[O:3]"}, "about": "An equilibrium in water at 25 °C and infinite dilution, of the sort that decides what wet etches, cleans and polishes dissolve and keep in solution. A complex here has one central atom, and is given in its lowest form found, with whatever number of bound waters that has. Ions and ligands are crossed to fill series, so many of these species would really precipitate, polymerise or react further, or form too slowly to be seen, and none of that is considered.", "series": ["Reduction of M(IV) with 1 × glycinate, at a net charge of +3, to M(III), with no proton", "Reduction of Ce(IV) with 1 × L, at a net charge of +3, to Ce(III), with no proton", "Reduction of Ce(IV) with n × glycinate, at a net charge of +4 − n, to Ce(III), with no proton", "Reduction of Ce(IV) with 1 × glycinate, at a net charge of q, to Ce(III), with no proton"], "method": {"solvent": "There are two models of the water, both inside a continuum. The fuller one gives each solute 12 explicit outer waters, beyond any that are bound to its centre. The other has no outer waters. The continuum has no hydrogen bonds, and hydrates small or highly charged ions too weakly, so without outer waters a reaction that neutralises charge is often too favourable by many powers of ten.", "structures": "The learned potential OrbMol-v2, with a cheap continuum and corrections from DFT, searched the number of bound waters, the donors, the protons' places, the shape and the conformation. The lowest forms were then relaxed in B3LYP-D4 by PySCF, in C-PCM water with SMD's radii, with def2-SVP on H to F, def2-TZVP on heavier atoms (less the main groups' f functions), and diffuse functions on N, chalcogens and halogens. They were ranked by their free energy in ωB97M-V, the main method, less 8 kJ/mol for each bound water, which is our estimate of its gain from outer waters. The lowest was given outer waters, as were any close second and any likely form with one or two more bound waters, which may last only among outer ones. The lowest of those was then taken, by that method and the potential's vibrations, or by DFT's own where those were in doubt. It's used in every method. The model with no outer waters uses the form from which that cluster was begun, which needn't be its own lowest. Except under its clusters, a species is described below as it is with no outer waters.", "outer_waters": "The learned potential searched about 250 arrangements of the outer waters on that form, and B3LYP-D4 relaxed the whole of the likeliest cluster in which the solute keeps its protons and ligands. Its vibrations are from one-sided differences of DFT's forces, less the potential's estimate of their anharmonic error. A solute X has the chemical potential of X(H₂O)₁₂, less that of (H₂O)₁₂ at a twelfth of the liquid's concentration. One minimum so stands for the liquid's many arrangements. Bound waters may come off as it relaxes, which leaves more than 12 outer ones, and those further ones are subtracted at water's own chemical potential. The solute's conformation isn't searched again among the waters, so it may keep an inner hydrogen bond that they would really open. A free ligand, or an ion with only water's ligands, usually has the mean of two or three independent searches. Any CCSD(T) value with outer waters is ωB97M-V's, plus what CCSD(T) changes in the reaction without them, in which each proton is for this counted as H₃O⁺ less H₂O. There is none if a species has another form among the waters.", "free_energies": "All methods share the terms for nuclear motion: a rigid rotor with B3LYP-D4's unscaled harmonic vibrations, from differences of its forces, with Grimme's free-rotor entropy for modes under about 100 cm⁻¹. Small imaginary wavenumbers, which waters' nearly free turns often give, count as real. The terms include the spin's multiplicity and the symmetry number, which for a complex and its clusters is that of its donors on the nearest ideal polyhedron, halved if it's chiral and its ligand isn't. A linear complex has the whole molecule's, if that is larger. Other forms, conformers and orbital degeneracy aren't counted. Solutes are at 1 mol/L, and water is the pure liquid.", "stand_ins": "So it searched again, with a closed-shell element standing in for the centre, for the forms and outer waters of [Ce(C₂H₅NO₂)(OH)(H₂O)₅]³⁺, and for the forms and outer waters of [Ce(C₂H₄NO₂)(H₂O)₇]²⁺. DFT relaxed both results with the real element, and the second was taken if it was clearly lower or a new form.", "energies": "Final energies are single points by PySCF, in the def2-TZVPD basis with density fitting, in SMD's continuum of water at 25 °C, with SMD18's radii for Br and I and at least 2 Å for each metal. Elements past Kr have def2's scalar-relativistic core potentials, and there is no other relativity, no spin–orbit coupling and no counterpoise correction. The second continuum is C-PCM, with 1.2 times the van der Waals radii (1.32 Å for H, and at least 2.4 Å for metals) and no surface tensions. The values in a vacuum are on the same structures. There most ions with two or more negative charges don't bind their last electrons, which only the basis holds in. Ce has def2-TZVP, with no diffuse functions. Open shells are unrestricted. Several fillings of the centre's open shell were tried where its levels lie close. ", "water": "With outer waters, a water molecule's chemical potential is the step from (H₂O)₁₂ to (H₂O)₁₃, by the means of about 16 searches of each. Without them, it's that of one molecule in the continuum, at 55.34 mol/L.", "protons": "With outer waters, the proton's chemical potential is calculated, as the step from (H₂O)₁₂ to H⁺(H₂O)₁₂. Without them it isn't calculated: its hydration free energy is −1112.5 kJ/mol, which Tissandier and colleagues derived from measurements (as given by Kelly, Cramer and Truhlar, J. Phys. Chem. B 111, 408).", "electrons": "The electron is at the standard hydrogen electrode, with H₂ gas at 1 bar calculated in the same method.", "properties": "Charges, spins and Wiberg's bond orders are of ωB97M-V's orbitals in SMD, in intrinsic atomic orbitals that are built on the free atoms' Hartree–Fock orbitals. The frontier levels are that calculation's too, where the lowest empty one is often a diffuse state, and the dipole is about the centre of mass.", "tests": "Of 464 species that were searched again with twice the starts, 13 came out over 14 kJ/mol lower with outer waters, which is 2.5 powers of ten in a constant, and 13 as much higher. The largest fall was 25 kJ/mol. Of 925 searches of outer waters on ions that had several, 1 ended over 25 kJ/mol above their middle one, or the lower of two. Such a stray is left out, but wouldn't be noticed in a complex with a ligand, which nearly always has only one. In 189 reactions with no outer waters, ωB97M-V/def2-QZVPPD was 2.9 kJ/mol from the main method on average (4.2% of their free energies' mean size). In 189 reactions with no outer waters, ωB97M-V by Psi4 was 0.9 kJ/mol from the main method on average (1.3% of their free energies' mean size).", "runs": "The runs below include those on rival forms, whose warnings needn't apply to the forms that are used."}, "results": [{"model": "with 12 outer waters", "equation": "[Ce(C₂H₅NO₂)(OH)(H₂O)₅]³⁺ + H₂O + e⁻ ⇌ [Ce(C₂H₄NO₂)(H₂O)₇]²⁺", "known_error": "Against 76 potentials that were measured, or follow from measured constants, ωB97M-V's values with 12 outer waters were 0.20 V off on average (34% of their mean size), with a mean error of +0.12. The other methods' average misses were: PBE0-D3(BJ) 0.19, r²SCAN-D4 0.31, CCSD(T) 0.08 (on 12). Between like-charged cases that differ only in the ion or the ligand, the 104 changes were off by 35% of their measured mean size, and 96% of the 83 of 0.2 V or more had the right sign. Within one oxidation state, the 46 changes were off by 14% of their measured mean size, and 100% of the 35 of 0.2 V or more had the right sign. The check of ωB97M-V, whose marks were 0.3 V, 50% and 85%, was passed. For the 11 with this case's charges, the mean error was +0.10, with a standard deviation of 0.11. For the 3 with this ion, the mean error was +0.38. Too few have this ligand to give an error for those.", "scatter": "Independent searches of one solute's outer waters scatter by about 6 kJ/mol, which here is a standard deviation of about 0.08 in the value.", "standard potential against the hydrogen electrode, in V": {"ωB97M-V": 1.72, "PBE0-D3(BJ)": 1.62, "r²SCAN-D4": 0.79}, "agreement": "The 3 methods agree in sign, and span 0.93, or 54% of ωB97M-V's value. They share the structures and the model of the water, whose errors aren't in that spread."}, {"model": "with no outer waters", "equation": "[Ce(C₂H₅NO₂)(OH)(H₂O)₅]³⁺ + H₂O + e⁻ ⇌ [Ce(C₂H₄NO₂)(H₂O)₇]²⁺", "known_error": "Against 76 potentials that were measured, or follow from measured constants, ωB97M-V's values with no outer waters were 0.47 V off on average (83% of their mean size), with a mean error of +0.43. The other methods' average misses were: PBE0-D3(BJ) 0.36, r²SCAN-D4 0.27, LC-ωPBE-D3(BJ) 0.44, CCSD(T) 0.29 (on 12). Between like-charged cases that differ only in the ion or the ligand, the 104 changes were off by 29% of their measured mean size, and 99% of the 83 of 0.2 V or more had the right sign. Within one oxidation state, the 46 changes were off by 18% of their measured mean size, and 100% of the 35 of 0.2 V or more had the right sign. The check of ωB97M-V, whose marks were 0.3 V, 50% and 85%, was missed. For the 11 with this case's charges, the mean error was +0.71, with a standard deviation of 0.29. For the 3 with this ion, the mean error was +0.79. Too few have this ligand to give an error for those.", "standard potential against the hydrogen electrode, in V": {"ωB97M-V": 1.8, "PBE0-D3(BJ)": 1.53, "r²SCAN-D4": 0.66, "LC-ωPBE-D3(BJ)": 1.92}, "agreement": "The 4 methods agree in sign, and span 1.26, or 70% of ωB97M-V's value. They share the structures and the model of the water, whose errors aren't in that spread.", "in_another_continuum": {"ωB97M-V in C-PCM": 2.0}}], "free_energy's_parts_kJ_per_mol, with H₂ as the reductant": {"ωB97M-V energy in a vacuum": 163.8, "ωB97M-V SMD solvation": 777.7, "the protons' cited hydration": -1112.5, "B3LYP-D4 nuclear motion, with spin and symmetry": -2.4, "total with no outer waters": -173.3, "ωB97M-V change to the model with outer waters": 7.0, "total with 12 outer waters": -166.3}, "species": [{"species": "[Ce(C₂H₅NO₂)(OH)(H₂O)₅]³⁺", "spin": "singlet", "coordination_number": 8, "shape": "distorted dodecahedral", "bonds_to_the_centre": [{"donor": "carboxyl O of C₂H₅NO₂", "B3LYP-D4_lengths_Å": [2.477, 2.503], "ωB97M-V_bond_orders": [0.44, 0.4]}, {"donor": "OH", "B3LYP-D4_lengths_Å": [2.049], "ωB97M-V_bond_orders": [1.39]}, {"donor": "H₂O", "B3LYP-D4_lengths_Å": [2.469, 2.475, 2.478, 2.5, 2.501], "ωB97M-V_bond_orders": [0.4, 0.39, 0.39, 0.38, 0.37]}], "ωB97M-V_charges_e": {"Ce": 1.49, "C₂H₅NO₂": 0.53, "H₂O, on average": 0.22, "OH": -0.14}, "the_ligands'_movable_protons_are_on": {"amine N": 1}, "most_positive_proton": {"on": "O", "ωB97M-V_charge_e": 0.44, "B3LYP-D4_bond_length_Å": 0.971}, "ωB97M-V_levels_eV": {"highest filled": -11.445, "lowest empty": -2.126}, "ωB97M-V_dipole_D": 15.08, "ωB97M-V_SMD_solvation_energy_kJ_per_mol": -1715.1, "B3LYP-D4_zero_point_energy_kJ_per_mol": 560.4, "symmetry_number": 1, "searched": {"relaxations by the learned potential": 880, "constitutions ranked by DFT": 137, "forms that DFT began to relax": 26}, "other_forms": [{"form": "[Ce(C₂H₅NO₂)(OH)(H₂O)₆]³⁺", "spin": "singlet", "shape": "tricapped trigonal prismatic", "donors": {"carboxyl O of C₂H₅NO₂": 2, "H₂O": 6, "OH": 1}, "the_ligands'_movable_protons_are_on": {"amine N": 1}, "free_energy_above_it_with_no_outer_waters_kJ_per_mol": {"ωB97M-V": 2.0, "PBE0-D3(BJ)": 9.6, "r²SCAN-D4": 0.7, "LC-ωPBE-D3(BJ)": 11.2}}, {"form": "[Ce(C₂H₅NO₂)(OH)(H₂O)₆]³⁺", "spin": "singlet", "shape": "dodecahedral", "donors": {"carboxyl O of C₂H₅NO₂": 1, "H₂O": 6, "OH": 1}, "the_ligands'_movable_protons_are_on": {"amine N": 1}, "free_energy_above_it_with_no_outer_waters_kJ_per_mol": {"ωB97M-V": 9.9, "PBE0-D3(BJ)": 7.7, "r²SCAN-D4": 8.3, "LC-ωPBE-D3(BJ)": 10.3}}], "B3LYP-D4_harmonic_wavenumbers_cm⁻¹": "19 40 46 55 71 76 83 97 98 101 111 111 119 122 127 129 145 146 150 159 178 202 205 229 236 252 259 283 291 300 314 327 340 360 367 464 468 470 471 489 518 532 591 686 895 918 1045 1102 1107 1329 1358 1403 1494 1514 1549 1553 1554 1560 1561 1574 1574 1583 3106 3172 3405 3484 3486 3732 3735 3737 3739 3740 3744 3818 3819 3819 3820 3823", "B3LYP-D4_atoms_Å": "Ce 0.000 0.000 0.000; N 2.924 -4.158 0.680; C 1.455 -4.033 0.846; C 0.976 -2.634 0.537; O -0.253 -2.372 0.670; O 1.788 -1.746 0.154; H 3.232 -5.117 0.894; H 3.222 -3.944 -0.282; H 0.960 -4.746 0.172; H 1.192 -4.290 1.881; O -2.429 -0.347 0.351; O 2.003 1.093 1.023; O 1.476 0.530 -1.948; O -0.342 0.204 2.443; O -0.732 -1.144 -2.061; O -0.608 1.924 -0.355; H 3.437 -3.522 1.308; H -3.031 0.143 -0.232; H -2.742 -1.267 0.352; H 2.850 0.658 0.829; H 2.127 2.030 0.801; H 2.032 -0.210 -2.246; H 2.086 1.271 -1.795; H -1.013 -0.380 2.834; H 0.450 0.118 2.999; H -0.731 -0.633 -2.888; H -1.589 -1.601 -2.024; H -0.617 2.361 -1.226", "its_clusters_with_outer_waters": [{"hydrogen_bonds_given_to_the_outer_waters": 14, "hydrogen_bonds_taken_from_them": 4, "ωB97M-V_charge_on_them_e": 0.72, "B3LYP-D4_bonds_to_the_centre_Å": {"carboxyl O of C₂H₅NO₂": [2.54, 2.597], "OH": [2.041], "H₂O": [2.453, 2.455, 2.483, 2.487, 2.503]}, "ωB97M-V_chemical_potential_less_that_with_no_outer_waters_kJ_per_mol": -34.8}], "the_first_cluster's_B3LYP-D4_atoms_Å": "Ce 0.000 0.000 0.000; N 2.896 -4.358 -0.144; C 1.449 -4.225 0.121; C 0.957 -2.793 0.072; O -0.230 -2.555 0.408; O 1.716 -1.848 -0.303; H 3.191 -5.361 -0.054; H 3.146 -4.030 -1.091; H 0.887 -4.810 -0.620; H 1.229 -4.636 1.116; O -2.408 -0.544 0.305; O 2.053 0.891 1.122; O 1.450 0.873 -1.817; O -0.200 -0.265 2.433; O -0.778 -0.883 -2.152; O -0.724 1.907 0.075; H 3.446 -3.778 0.526; H -2.684 -1.289 -0.279; H -2.585 -0.854 1.227; H 2.301 0.373 1.928; H 2.849 0.919 0.532; H 1.493 0.298 -2.618; H 2.390 1.013 -1.540; H -0.981 -0.795 2.733; H 0.609 -0.626 2.858; H -0.094 -1.115 -2.824; H -1.441 -1.610 -2.097; H -0.154 2.613 0.490; O 1.123 3.521 1.252; H 1.597 2.671 1.393; H 0.893 3.836 2.140; O 3.985 -2.231 1.446; H 4.945 -2.086 1.286; H 3.530 -1.711 0.761; O 6.645 -1.892 0.728; H 7.205 -1.271 1.220; H 7.160 -2.714 0.680; O 2.408 -0.820 3.207; H 3.057 -1.412 2.756; H 2.811 -0.562 4.049; O 5.599 -0.891 -1.622; H 6.057 -1.269 -0.833; H 6.301 -0.620 -2.233; O -2.812 -2.584 -1.515; H -2.632 -3.469 -1.161; H -3.615 -2.675 -2.051; O -2.026 -4.062 1.836; H -1.571 -4.695 2.412; H -1.316 -3.656 1.286; O 1.398 -1.038 -3.778; H 1.459 -0.924 -4.738; H 2.189 -1.559 -3.493; O 3.372 -2.351 -2.436; H 4.225 -1.888 -2.274; H 2.819 -2.074 -1.674; O -2.508 -1.590 2.828; H -2.431 -2.557 2.622; H -3.163 -1.495 3.535; O 3.950 1.101 -0.780; H 4.430 1.941 -0.822; H 4.584 0.401 -1.085; O 3.552 -7.075 0.087; H 4.116 -7.406 -0.631; H 4.034 -7.301 0.899"}, {"species": "[Ce(C₂H₄NO₂)(H₂O)₇]²⁺", "spin": "doublet", "spins_tried": ["doublet"], "ωB97M-V_⟨S²⟩": 0.75, "coordination_number": 9, "shape": "tricapped trigonal prismatic", "bonds_to_the_centre": [{"donor": "carboxyl O of C₂H₄NO₂", "B3LYP-D4_lengths_Å": [2.532, 2.613], "ωB97M-V_bond_orders": [0.35, 0.29]}, {"donor": "H₂O", "B3LYP-D4_lengths_Å": [2.59, 2.592, 2.604, 2.608, 2.609, 2.612, 2.628], "ωB97M-V_bond_orders": [0.29, 0.3, 0.29, 0.28, 0.29, 0.28, 0.28]}], "ωB97M-V_charges_e": {"Ce": 1.48, "C₂H₄NO₂": -0.6, "H₂O, on average": 0.16}, "ωB97M-V_spin_on_the_centre": 1.01, "most_positive_proton": {"on": "O", "ωB97M-V_charge_e": 0.429, "B3LYP-D4_bond_length_Å": 0.97}, "ωB97M-V_levels_eV": {"highest filled": -9.035, "lowest empty": 0.231}, "ωB97M-V_dipole_D": 19.13, "ωB97M-V_SMD_solvation_energy_kJ_per_mol": -968.2, "B3LYP-D4_zero_point_energy_kJ_per_mol": 615.0, "symmetry_number": 0.5, "searched": {"relaxations by the learned potential": 928, "constitutions ranked by DFT": 167, "forms that DFT began to relax": 43}, "other_forms": [{"form": "[Ce(C₂H₄NO₂)(H₂O)₇]²⁺", "spin": "doublet", "shape": "square antiprismatic", "donors": {"carboxyl O of C₂H₄NO₂": 1, "H₂O": 7}, "free_energy_above_it_with_no_outer_waters_kJ_per_mol": {"ωB97M-V": 1.3, "PBE0-D3(BJ)": -9.3, "r²SCAN-D4": -2.8, "LC-ωPBE-D3(BJ)": -4.2}}, {"form": "[Ce(C₂H₄NO₂)(H₂O)₆]²⁺", "spin": "doublet", "shape": "dodecahedral", "donors": {"amine N of C₂H₄NO₂": 1, "carboxyl O of C₂H₄NO₂": 1, "H₂O": 6}, "free_energy_above_it_with_no_outer_waters_kJ_per_mol": {"ωB97M-V": -2.8, "PBE0-D3(BJ)": -13.2, "r²SCAN-D4": 0.6, "LC-ωPBE-D3(BJ)": -13.9}}], "B3LYP-D4_harmonic_wavenumbers_cm⁻¹": "33 43 45 52 66 68 76 82 88 94 99 100 104 111 113 116 118 126 130 133 146 148 162 176 187 212 218 223 233 243 249 254 262 283 302 303 306 319 322 325 337 390 395 400 413 418 422 508 525 573 689 867 918 946 1135 1169 1328 1362 1390 1480 1538 1563 1566 1567 1568 1569 1574 1576 1605 3044 3093 3498 3574 3753 3754 3756 3757 3758 3759 3759 3832 3832 3836 3836 3837 3839 3840", "B3LYP-D4_atoms_Å": "Ce 0.000 0.000 0.000; N 3.156 -3.849 1.939; C 2.516 -3.643 0.653; C 1.670 -2.386 0.485; O 1.099 -2.191 -0.636; O 1.539 -1.555 1.429; H 3.776 -3.068 2.161; H 2.461 -3.888 2.685; H 3.275 -3.618 -0.148; H 1.860 -4.497 0.415; O -1.782 -1.316 -1.376; O -1.402 -1.479 1.635; O 2.487 0.716 -0.283; O 0.424 1.201 2.255; O 0.186 2.578 -0.479; O -2.311 1.163 0.340; O 0.281 0.426 -2.541; H 2.620 1.677 -0.281; H -3.041 0.619 0.676; H -2.141 -1.054 2.099; H 0.752 0.610 2.951; H -2.492 -0.765 -1.741; H 1.115 0.856 -2.791; H 0.241 3.110 0.331; H -2.233 -1.965 -0.811; H -0.573 2.937 -0.965; H -0.842 -1.858 2.331; H -2.311 1.963 0.889; H 3.064 0.374 0.419; H -0.349 1.643 2.641; H 0.226 -0.368 -3.095", "forms_compared_with_outer_waters": {"about": "Each is from its own search, and as DFT left it. Their free energies are by ωB97M-V and the learned potential's vibrations, and are unsure by about 10 kJ/mol. ", "forms": [{"form": "[Ce(C₂H₄NO₂)(H₂O)₇]²⁺", "spin": "doublet", "shape": "capped square antiprismatic", "donors": {"carboxyl O of C₂H₄NO₂": 2, "H₂O": 7}, "free_energy_kJ_per_mol": 0}, {"form": "[Ce(C₂H₄NO₂)(H₂O)₇]²⁺", "spin": "doublet", "shape": "square antiprismatic", "donors": {"carboxyl O of C₂H₄NO₂": 1, "H₂O": 7}, "free_energy_kJ_per_mol": 22}]}, "its_clusters_with_outer_waters": [{"hydrogen_bonds_given_to_the_outer_waters": 13, "hydrogen_bonds_taken_from_them": 6, "ωB97M-V_charge_on_them_e": 0.37, "B3LYP-D4_bonds_to_the_centre_Å": {"carboxyl O of C₂H₄NO₂": [2.602, 2.665], "H₂O": [2.537, 2.549, 2.564, 2.586, 2.611, 2.639, 2.671]}, "ωB97M-V_chemical_potential_less_that_with_no_outer_waters_kJ_per_mol": -25.8}], "the_first_cluster's_B3LYP-D4_atoms_Å": "Ce 0.000 0.000 0.000; N 2.596 -4.085 1.730; C 2.220 -3.846 0.337; C 1.744 -2.428 0.103; O 1.088 -2.163 -0.954; O 1.973 -1.520 0.946; H 2.862 -5.064 1.847; H 3.422 -3.534 1.976; H 3.040 -4.029 -0.383; H 1.398 -4.521 0.058; O -2.015 -1.124 -1.119; O -0.878 -1.881 1.543; O 2.354 0.883 -0.704; O 0.787 1.009 2.190; O -0.327 2.556 -0.566; O -2.266 0.955 1.045; O 0.032 0.353 -2.524; H 2.273 1.625 -1.348; H -2.839 0.218 1.363; H -1.782 -1.713 1.890; H 1.210 0.374 2.817; H -2.452 -0.667 -1.868; H 0.584 1.042 -2.930; H -0.296 3.228 0.164; H -2.704 -1.696 -0.721; H -1.246 2.579 -0.919; H -0.366 -2.335 2.263; H -2.712 1.357 0.267; H 2.871 1.230 0.039; H 0.103 1.505 2.692; H -0.232 -0.294 -3.219; O -0.308 4.399 1.434; H 0.586 4.627 1.729; H -0.680 3.833 2.151; O -3.891 -2.925 -0.044; H -3.158 -3.594 -0.029; H -4.609 -3.300 -0.575; O -1.541 -4.253 0.070; H -1.199 -3.463 0.543; H -1.206 -4.151 -0.845; O -0.449 -3.657 -2.529; H 0.233 -3.182 -1.981; H 0.018 -4.398 -2.943; O -3.517 -1.255 2.035; H -3.867 -1.890 1.364; H -4.069 -1.343 2.825; O -1.369 2.488 3.069; H -1.905 2.502 3.875; H -1.874 1.969 2.392; O 0.577 -3.251 3.369; H 1.322 -3.635 2.798; H 0.135 -4.007 3.782; O 1.544 2.769 -2.507; H 1.915 3.633 -2.740; H 0.828 2.934 -1.845; O -2.933 2.142 -1.393; H -2.989 1.505 -2.138; H -3.592 2.828 -1.577; O -0.992 -1.530 -4.217; H -0.833 -2.356 -3.695; H -0.628 -1.694 -5.100; O -3.066 0.122 -3.380; H -3.943 -0.194 -3.642; H -2.421 -0.442 -3.865; O 2.163 -0.928 3.588; H 1.557 -1.616 3.925; H 2.320 -1.244 2.669"}], "run_times": ["a search by a learned potential (OrbMol-v2, with a cheap continuum), with single points by B3LYP-D4 in C-PCM water in PySCF, 5 runs (3 to 37 atoms): 18 to 3,523 s each on 8 vCPUs (AMD EPYC, Intel Xeon).", "relaxation of the likeliest forms by B3LYP-D4 in C-PCM water, in PySCF, 11 runs (28 to 37 atoms): 1,037 to 5,099 s each on 16 vCPUs (AMD EPYC, Intel Xeon).", "a search by a learned potential (OrbMol-v2, with a cheap continuum), with single points and forces by B3LYP-D4 in C-PCM water in PySCF, 4 runs (31 to 34 atoms): 1,846 to 3,657 s each on 8 vCPUs (AMD EPYC, Intel Xeon).", "a search by a learned potential (OrbMol-v2, with a cheap continuum and a closed-shell stand-in for the centre), with single points and forces by B3LYP-D4 in C-PCM water in PySCF (34 atoms): 3,588 s on 8 vCPUs (AMD EPYC).", "relaxation of the likeliest forms by B3LYP-D4 in C-PCM water, in PySCF (3 atoms): 17 s on 4 vCPUs (AMD EPYC).", "vibrations by B3LYP-D4 in C-PCM water, in PySCF, 2 runs (2 to 3 atoms): 5 to 7 s each on 4 vCPUs (AMD EPYC).", "def2-TZVPD single points in PySCF, in four functionals in SMD water, and in ωB97M-V also in C-PCM and a vacuum, 3 runs (2 to 22 atoms): 5 to 1,689 s each on 4 vCPUs (AMD EPYC, Intel Xeon).", "def2-TZVPD single points in PySCF, in four functionals in SMD water, and in ωB97M-V also in C-PCM and a vacuum, 23 runs (25 to 34 atoms): 754 to 2,149 s each on 8 vCPUs (AMD EPYC, Intel Xeon).", "vibrations by B3LYP-D4 in C-PCM water, in PySCF, 5 runs (28 to 31 atoms): 1,084 to 1,871 s each on 32 vCPUs (AMD EPYC).", "vibrations by B3LYP-D4 in C-PCM water, in PySCF (28 atoms): 1,788 s on 16 vCPUs (Intel Xeon).", "a search of outer waters by a learned potential (OrbMol-v2, with a cheap continuum), 4 runs (64 to 67 atoms): 1,191 to 1,782 s each on 32 vCPUs (AMD EPYC, Intel Xeon).", "relaxation with outer waters by B3LYP-D4 in C-PCM water, in PySCF, 8 runs (64 to 67 atoms): 1,311 to 6,894 s each on 32 vCPUs (AMD EPYC, Intel Xeon).", "a search of outer waters by a learned potential (OrbMol-v2, with a cheap continuum), with a closed-shell stand-in for the centre, 4 runs (64 to 67 atoms): 1,652 to 2,241 s each on 32 vCPUs (AMD EPYC, Intel Xeon).", "def2-TZVPD single points in PySCF, in three functionals in SMD water, 4 runs (64 to 67 atoms): 1,759 to 2,332 s each on 32 vCPUs (AMD EPYC, Intel Xeon).", "vibrations with outer waters by B3LYP-D4 in C-PCM water, in PySCF, 11 runs (64 to 67 atoms): 2,704 to 3,899 s each on 32 vCPUs (AMD EPYC, Intel Xeon).", "a search by a learned potential (OrbMol-v2, with a cheap continuum and a closed-shell stand-in for the centre), with single points by B3LYP-D4 in C-PCM water in PySCF (34 atoms): 4,559 s on 8 vCPUs (AMD EPYC).", "a search by a learned potential, with no result as it passed its time limit: 5,404 s on 8 vCPUs (Intel Xeon).", "a search by a learned potential (OrbMol-v2, with a cheap continuum and a closed-shell stand-in for the centre), with single points and forces by B3LYP-D4 in C-PCM water in PySCF (34 atoms): 2,182 s on 32 vCPUs (AMD EPYC).", "relaxation by B3LYP-D4 in C-PCM water, in PySCF (2 atoms): 17 s on 4 vCPUs (AMD EPYC)."]}